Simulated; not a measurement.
{"material": "Ag on In₂AsP(110)", "family": "semiconductors under one contact", "design": {"semiconductor": "In2AsP", "face": "(110)", "contact": "Ag"}, "name": "Ag on In₂AsP(110)", "semiconductor": "In2AsP", "semiconductor_face": "(110)", "contact": "Ag", "contact_structure": "fcc", "contact_space_group": "Fm-3m", "spin": "none, so any magnetic order is left out", "terminating_element": null, "segregated_element": null, "method": "Periodic cells of alternating semiconductor and contact, each with two interfaces and its own orientation of the contact, which takes the strain. The learned potential PET-MAD chose each cell's endings and arrangement. Our DFT code then relaxed all but the semiconductor's middle in r²SCAN (PAW, 480 eV). A barrier joins r²SCAN's Fermi level to the bulk's HSE06 band edges through the electrostatic potential in that middle, with spin–orbit coupling in the valence edge. It and the interface energy are means of the cell's two interfaces. The interface energy is against the bulk semiconductor and the strained contact, whose strain energy is the learned potential's, at the chemical potentials given, which are in the middle of any range that is left free, and against the pure element for any added atoms. That with no reservoir has each cell at the potentials that favour it least, of those that the two crystals allow with the difference between the two mixed elements held as given. A relaxation has settled once its forces are under 0.12 eV/Å and the next step promises under 0.03 eV, or once they are under 0.35 eV/Å and two steps have gained under 0.03 eV.", "check_against_measurements": {"summary": "The calculated electron barriers were compared with 84 published values, for cleanly laid metals and a few silicides on 16 semiconductors, and their difference between two semiconductors under one contact was 0.42 eV off (root mean square), or 0.38 eV without two partly finished cases. Diamond, SiC, GaN and ZnO were then set aside, as their barriers had been 0.6 to 1.2 eV off in separate checks of changing the contact, and on the other eleven it was 0.30 eV off, against 0.58 eV for predicting none, with barriers that were 0.16 eV too low on average, and nearly 0.4 eV on ZnS, ZnTe and CdTe. The difference between two contacts on one III–V crystal was worse than predicting none, and so was that between two nitrides or other such compounds on Si or Ge. On Ge, counting a later comparison, six of the seven contacts that were calculated under 0.35 eV measure 0.49 to 0.60. The ordered alloys, InAs, GaSb, AlSb, AlP, BP, BAs, BeTe, CdSe, the polar faces of CdS, compound contacts on any of these but Si and Ge, hole barriers, interface energies and the effect of changing the face are unchecked.", "properties": {"electron barrier": {"bar": "missed, with an error in a change of 0.42 eV, against a bar of 0.40 and 1.50 for predicting no change, once two partly finished cases are counted", "least_change_taken_as_resolved": "0.45 eV"}}, "failed": {"a barrier's change between two contacts on one III–V crystal": "an error in a change of 0.22 eV, against a bar of 0.40 and 0.17 for predicting no change", "a barrier's change between two nitrides or other such compounds on Si or Ge": "an error in a change of 0.36 eV, against a bar of 0.40 and 0.26 for predicting no change"}}, "notes": ["arsenic's chemical potential is against its layers as r²SCAN relaxed them, which lie much further apart than in grey arsenic", "every interface is clean and at 0 K; the search lets the outer 3 to 4 Å of each crystal mix, which for a reactive metal can take up most or all of the contact, as that may be only 11 Å thick", "the search is short and can miss the lowest arrangement, and the barriers have no image lowering or band bending", "the k-mesh is shifted to leave out the zone's centre, so states at a band's very edge aren't sampled; a negative barrier means that the Fermi level lies in the band, and its size is rough", "VASP supplied the band edges' small steps from the k-mesh to the true extrema, and the spin–orbit shift", "the two mixed elements' chemical potentials differ as the energies of formation of InAs and InP do, or as nearly as the contact allows", "In₂AsP is an ordered crystal, which stands for the alloy with equal parts"], "caution": "Some of these results are doubtful; see the notes after them.", "electron_barrier_eV": 0.11, "hole_barrier_eV": 0.64, "hse06_band_gap_eV": 0.75, "interface_energy_J_per_m2": 0.72, "interface_energy_with_no_reservoir_J_per_m2": 0.74, "values_are": "means over the cells", "cells_without_a_result": 0, "barrier_standard_error_eV": 0.07, "barrier_standard_error_is": "from the 0.14 eV by which such a contact's cells usually scatter", "chemical_potentials_against_the_elements_eV": {"In": -0.37, "As": -0.39, "P": -0.37, "Ag": 0.0}, "cells": [{"contact_face": "(100)", "contact_strains_percent": [3.5, -2.5], "area_angstrom2": 102.0, "formula": "Ag84As28In52P24", "electron_barrier_eV": 0.07, "hole_barrier_eV": 0.68, "interface_energy_J_per_m2": 0.78, "k_mesh": [4, 2, 1], "largest_force_eV_per_angstrom": 0.032, "relaxation_settled": true, "thickest_mixed_layer_angstrom": 0.0, "contact_atoms": 84, "contact_atoms_over_3.6_angstrom_from_the_semiconductors": 60, "structure_from_the_learned_potential": {"lattice_angstrom": [[8.496, 0.0, 0.0], [0.0, 12.002, 0.0], [-4.264, -2.012, 42.485]], "species": ["Ag", "Ag", "Ag", "Ag", "Ag", "Ag", "Ag", "Ag", "Ag", "Ag", "Ag", "Ag", "Ag", "Ag", "Ag", "Ag", "Ag", "Ag", "Ag", "Ag", "Ag", "Ag", "Ag", "Ag", "As", "As", "As", "As", "In", "In", "In", "In", "In", "In", "In", "In", "P", "P", "P", "P", "As", "As", "As", "As", "In", "In", "In", "In", "In", "In", "In", "In", "P", "P", "P", "P", "As", "As", "As", "As", "In", "In", "In", "In", "In", "P", "In", "P", "In", "P", "In", "P", "As", "As", "As", "As", "In", "In", "In", "In", "In", "P", "In", "P", "In", "P", "In", "P", "As", "As", "As", "As", "In", "In", "In", "In", "In", "P", "In", "P", "In", "P", "In", "P", "In", "In", "In", "In", "As", "As", "As", "As", "P", "P", "P", "P", "In", "In", "In", "In", "In", "In", "In", "In", "As", "As", "As", "As", "Ag", "Ag", "Ag", "Ag", "Ag", "Ag", "Ag", "Ag", "Ag", "Ag", "Ag", "Ag", "Ag", "Ag", "Ag", "Ag", "Ag", "Ag", "Ag", "Ag", "Ag", "Ag", "Ag", "Ag", "Ag", "Ag", "Ag", "Ag", "Ag", "Ag", "Ag", "Ag", "Ag", "Ag", "Ag", "Ag", "Ag", "Ag", "Ag", "Ag", "Ag", "Ag", "Ag", "Ag", "Ag", "Ag", "Ag", "Ag", "Ag", "Ag", "Ag", "Ag", "Ag", "Ag", "Ag", "Ag", "Ag", "Ag", "Ag", "Ag"], "cartesian_positions_angstrom": [[1.095, 3.943, -18.196], [3.182, 9.944, -18.196], [5.342, 3.944, -18.196], [7.43, 9.944, -18.195], [7.475, 1.887, -18.179], [1.047, 7.888, -18.179], [7.429, 5.928, -18.186], [3.181, 5.929, -18.186], [5.343, 11.929, -18.185], [5.296, 7.888, -18.178], [3.228, 1.887, -18.178], [1.095, 11.929, -18.185], [7.468, 3.909, -16.216], [3.219, 3.909, -16.216], [1.056, 9.908, -16.215], [5.304, 9.909, -16.215], [5.388, 1.905, -16.144], [1.14, 1.906, -16.144], [3.136, 7.906, -16.142], [7.384, 7.906, -16.142], [7.488, 11.989, -16.008], [1.038, 5.989, -16.009], [5.286, 5.989, -16.008], [3.24, 11.989, -16.008], [0.182, 4.595, -13.894], [4.43, 4.595, -13.894], [8.336, 10.592, -13.893], [4.088, 10.592, -13.893], [6.513, 2.941, -13.734], [2.264, 2.942, -13.733], [6.254, 8.94, -13.733], [2.006, 8.94, -13.732], [4.169, 6.048, -11.698], [8.418, 6.048, -11.698], [0.096, 0.046, -11.697], [4.344, 0.046, -11.697], [6.296, 7.492, -11.651], [2.048, 7.492, -11.65], [6.468, 1.491, -11.652], [2.22, 1.491, -11.652], [8.496, 4.501, -9.572], [4.247, 4.5, -9.572], [8.512, 10.502, -9.57], [4.264, 10.501, -9.57], [6.38, 8.959, -9.527], [2.132, 8.959, -9.526], [2.13, 2.958, -9.528], [6.378, 2.958, -9.528], [8.504, 6.047, -7.432], [4.256, 6.047, -7.432], [4.244, 0.047, -7.431], [8.492, 0.047, -7.431], [6.382, 7.494, -7.427], [6.367, 1.494, -7.428], [2.12, 1.494, -7.428], [2.135, 7.493, -7.428], [0.0, 10.502, -5.309], [0.0, 4.501, -5.309], [4.248, 10.502, -5.309], [4.248, 4.501, -5.309], [6.372, 8.954, -5.309], [6.372, 2.953, -5.309], [2.124, 8.954, -5.309], [2.124, 2.953, -5.309], [0.0, 0.047, -3.186], [6.372, 7.501, -3.186], [0.0, 6.048, -3.186], [6.372, 1.5, -3.186], [4.248, 0.047, -3.186], [2.124, 7.501, -3.186], [4.248, 6.048, -3.186], [2.124, 1.5, -3.186], [0.0, 10.502, -1.062], [0.0, 4.501, -1.062], [4.248, 10.502, -1.062], [4.248, 4.501, -1.062], [6.372, 8.954, -1.062], [6.372, 2.953, -1.062], [2.124, 8.954, -1.062], [2.124, 2.953, -1.062], [0.0, 0.047, 1.062], [6.372, 7.501, 1.062], [0.0, 6.048, 1.062], [6.372, 1.5, 1.062], [4.248, 0.047, 1.062], [2.124, 7.501, 1.062], [4.248, 6.048, 1.062], [2.124, 1.5, 1.062], [0.0, 10.502, 3.186], [0.0, 4.501, 3.186], [4.248, 10.502, 3.186], [4.248, 4.501, 3.186], [6.372, 8.954, 3.186], [6.372, 2.953, 3.186], [2.124, 8.954, 3.186], [2.124, 2.953, 3.186], [0.0, 0.047, 5.309], [6.372, 7.501, 5.309], [0.0, 6.048, 5.309], [6.372, 1.5, 5.309], [4.248, 0.047, 5.309], [2.124, 7.501, 5.309], [4.248, 6.048, 5.309], [2.124, 1.5, 5.309], [2.121, 8.968, 7.41], [6.365, 2.966, 7.411], [6.369, 8.968, 7.41], [2.119, 2.967, 7.411], [8.487, 10.51, 7.455], [0.002, 4.509, 7.454], [4.239, 10.511, 7.455], [4.251, 4.51, 7.454], [2.028, 1.492, 9.529], [2.2, 7.494, 9.528], [6.276, 1.491, 9.529], [6.448, 7.494, 9.527], [0.077, 6.052, 9.581], [8.398, 0.05, 9.582], [4.15, 0.051, 9.582], [4.325, 6.053, 9.581], [6.238, 2.935, 11.615], [6.48, 8.935, 11.615], [1.991, 2.932, 11.617], [2.233, 8.931, 11.618], [4.071, 4.589, 11.771], [0.152, 10.589, 11.772], [8.321, 4.589, 11.772], [4.398, 10.59, 11.774], [3.215, 5.983, 13.883], [1.019, 11.983, 13.882], [7.463, 5.98, 13.886], [5.267, 11.979, 13.886], [7.364, 1.896, 14.02], [3.118, 1.896, 14.02], [5.366, 7.899, 14.022], [1.115, 7.899, 14.023], [5.28, 3.902, 14.092], [7.446, 9.906, 14.093], [1.035, 3.901, 14.093], [3.198, 9.903, 14.095], [7.455, 7.879, 16.055], [1.027, 1.877, 16.056], [5.321, 5.919, 16.062], [5.276, 1.878, 16.056], [3.207, 7.877, 16.056], [1.072, 5.918, 16.063], [7.41, 11.921, 16.064], [3.161, 11.921, 16.064], [7.408, 3.934, 16.071], [3.16, 3.935, 16.072], [1.074, 9.937, 16.073], [5.322, 9.936, 16.073], [5.298, 11.914, 18.134], [1.05, 11.914, 18.135], [7.419, 1.912, 18.125], [5.296, 3.902, 18.114], [3.171, 1.912, 18.125], [1.048, 3.902, 18.114], [7.435, 5.913, 18.134], [5.314, 7.912, 18.124], [3.187, 5.912, 18.134], [1.066, 7.912, 18.124], [7.438, 9.903, 18.113], [3.19, 9.902, 18.113], [5.305, 1.911, 20.186], [1.057, 1.911, 20.186], [7.425, 3.905, 20.18], [5.305, 5.909, 20.178], [3.177, 3.905, 20.181], [1.057, 5.909, 20.177], [7.431, 7.912, 20.185], [5.311, 9.906, 20.18], [3.183, 7.912, 20.185], [1.063, 9.906, 20.18], [7.431, 11.909, 20.177], [3.183, 11.909, 20.177], [5.298, 3.912, 22.23], [1.05, 3.913, 22.23], [7.421, 5.91, 22.235], [5.3, 7.901, 22.248], [3.173, 5.91, 22.235], [1.052, 7.901, 22.248], [7.44, 9.913, 22.23], [5.317, 11.91, 22.235], [3.192, 9.913, 22.23], [1.069, 11.91, 22.236], [7.438, 1.9, 22.248], [3.19, 1.9, 22.248]]}, "structure_relaxed_in_r2scan": {"lattice_angstrom": [[8.496, 0.0, 0.0], [0.0, 12.002, 0.0], [-4.266, -1.98, 42.457]], "species": ["Ag", "Ag", "Ag", "Ag", "Ag", "Ag", "Ag", "Ag", "Ag", "Ag", "Ag", "Ag", "Ag", "Ag", "Ag", "Ag", "Ag", "Ag", "Ag", "Ag", "Ag", "Ag", "Ag", "Ag", "As", "As", "As", "As", "In", "In", "In", "In", "In", "In", "In", "In", "P", "P", "P", "P", "As", "As", "As", "As", "In", "In", "In", "In", "In", "In", "In", "In", "P", "P", "P", "P", "As", "As", "As", "As", "In", "In", "In", "In", "In", "P", "In", "P", "In", "P", "In", "P", "As", "As", "As", "As", "In", "In", "In", "In", "In", "P", "In", "P", "In", "P", "In", "P", "As", "As", "As", "As", "In", "In", "In", "In", "In", "P", "In", "P", "In", "P", "In", "P", "In", "In", "In", "In", "As", "As", "As", "As", "P", "P", "P", "P", "In", "In", "In", "In", "In", "In", "In", "In", "As", "As", "As", "As", "Ag", "Ag", "Ag", "Ag", "Ag", "Ag", "Ag", "Ag", "Ag", "Ag", "Ag", "Ag", "Ag", "Ag", "Ag", "Ag", "Ag", "Ag", "Ag", "Ag", "Ag", "Ag", "Ag", "Ag", "Ag", "Ag", "Ag", "Ag", "Ag", "Ag", "Ag", "Ag", "Ag", "Ag", "Ag", "Ag", "Ag", "Ag", "Ag", "Ag", "Ag", "Ag", "Ag", "Ag", "Ag", "Ag", "Ag", "Ag", "Ag", "Ag", "Ag", "Ag", "Ag", "Ag", "Ag", "Ag", "Ag", "Ag", "Ag", "Ag"], "cartesian_positions_angstrom": [[1.085, 3.932, -18.189], [3.189, 9.932, -18.189], [5.333, 3.932, -18.189], [7.437, 9.932, -18.189], [7.477, 1.869, -18.18], [1.045, 7.87, -18.179], [7.43, 5.904, -18.194], [3.182, 5.904, -18.194], [5.34, 11.904, -18.194], [5.293, 7.87, -18.179], [3.229, 1.869, -18.18], [1.092, 11.904, -18.194], [7.454, 3.891, -16.24], [3.206, 3.891, -16.24], [1.068, 9.892, -16.24], [5.316, 9.892, -16.24], [5.404, 1.868, -16.147], [1.156, 1.868, -16.147], [3.118, 7.87, -16.146], [7.366, 7.87, -16.146], [7.508, 11.975, -16.04], [1.015, 5.975, -16.039], [5.262, 5.975, -16.039], [3.259, 11.975, -16.04], [0.168, 4.611, -13.898], [4.416, 4.611, -13.898], [8.346, 10.61, -13.898], [4.099, 10.61, -13.898], [6.49, 2.94, -13.748], [2.242, 2.94, -13.748], [6.272, 8.938, -13.748], [2.024, 8.939, -13.747], [4.166, 6.059, -11.712], [8.414, 6.06, -11.712], [0.099, 0.058, -11.713], [4.347, 0.058, -11.713], [6.293, 7.505, -11.638], [2.045, 7.505, -11.638], [6.468, 1.504, -11.639], [2.22, 1.504, -11.639], [8.496, 4.516, -9.57], [4.248, 4.516, -9.57], [8.508, 10.517, -9.57], [4.26, 10.517, -9.57], [6.378, 8.974, -9.534], [2.13, 8.974, -9.534], [2.131, 2.972, -9.535], [6.379, 2.972, -9.535], [8.506, 6.051, -7.438], [4.258, 6.051, -7.438], [4.245, 0.051, -7.438], [8.493, 0.051, -7.438], [6.383, 7.502, -7.425], [6.368, 1.501, -7.426], [2.12, 1.501, -7.426], [2.135, 7.502, -7.426], [0.0, 10.502, -5.309], [0.0, 4.501, -5.309], [4.248, 10.502, -5.309], [4.248, 4.501, -5.309], [6.372, 8.954, -5.309], [6.372, 2.953, -5.309], [2.124, 8.954, -5.309], [2.124, 2.953, -5.309], [0.0, 0.047, -3.186], [6.372, 7.501, -3.186], [0.0, 6.048, -3.186], [6.372, 1.5, -3.186], [4.248, 0.047, -3.186], [2.124, 7.501, -3.186], [4.248, 6.048, -3.186], [2.124, 1.5, -3.186], [0.0, 10.502, -1.062], [0.0, 4.501, -1.062], [4.248, 10.502, -1.062], [4.248, 4.501, -1.062], [6.372, 8.954, -1.062], [6.372, 2.953, -1.062], [2.124, 8.954, -1.062], [2.124, 2.953, -1.062], [0.0, 0.047, 1.062], [6.372, 7.501, 1.062], [0.0, 6.048, 1.062], [6.372, 1.5, 1.062], [4.248, 0.047, 1.062], [2.124, 7.501, 1.062], [4.248, 6.048, 1.062], [2.124, 1.5, 1.062], [0.0, 10.502, 3.186], [0.0, 4.501, 3.186], [4.248, 10.502, 3.186], [4.248, 4.501, 3.186], [6.372, 8.954, 3.186], [6.372, 2.953, 3.186], [2.124, 8.954, 3.186], [2.124, 2.953, 3.186], [0.0, 0.047, 5.309], [6.372, 7.501, 5.309], [0.0, 6.048, 5.309], [6.372, 1.5, 5.309], [4.248, 0.047, 5.309], [2.124, 7.501, 5.309], [4.248, 6.048, 5.309], [2.124, 1.5, 5.309], [2.125, 8.968, 7.419], [6.362, 2.967, 7.42], [6.373, 8.968, 7.419], [2.115, 2.967, 7.419], [8.49, 10.512, 7.449], [-0.003, 4.51, 7.448], [4.242, 10.512, 7.449], [4.246, 4.511, 7.448], [2.026, 1.495, 9.522], [2.207, 7.496, 9.522], [6.274, 1.494, 9.522], [6.455, 7.496, 9.522], [0.087, 6.05, 9.591], [8.394, 0.049, 9.592], [4.145, 0.049, 9.592], [4.335, 6.05, 9.591], [6.263, 2.93, 11.627], [6.461, 8.93, 11.628], [2.014, 2.928, 11.628], [2.214, 8.928, 11.629], [4.092, 4.595, 11.781], [0.137, 10.595, 11.781], [8.341, 4.595, 11.781], [4.384, 10.596, 11.781], [3.225, 5.976, 13.907], [1.006, 11.977, 13.906], [7.473, 5.975, 13.908], [5.254, 11.976, 13.908], [7.348, 1.882, 14.031], [3.101, 1.881, 14.032], [5.379, 7.883, 14.033], [1.13, 7.882, 14.033], [5.285, 3.883, 14.126], [7.441, 9.885, 14.126], [1.038, 3.883, 14.127], [3.193, 9.884, 14.127], [7.456, 7.871, 16.064], [1.025, 1.87, 16.064], [5.319, 5.91, 16.073], [5.272, 1.87, 16.064], [3.208, 7.871, 16.064], [1.071, 5.91, 16.074], [7.409, 11.912, 16.074], [3.161, 11.912, 16.074], [7.416, 3.939, 16.073], [3.168, 3.939, 16.073], [1.064, 9.941, 16.074], [5.312, 9.94, 16.074], [5.299, 11.916, 18.142], [1.051, 11.916, 18.142], [7.425, 1.912, 18.125], [5.302, 3.899, 18.112], [3.177, 1.912, 18.125], [1.054, 3.898, 18.112], [7.431, 5.914, 18.142], [5.305, 7.913, 18.125], [3.183, 5.914, 18.142], [1.057, 7.913, 18.125], [7.428, 9.9, 18.112], [3.18, 9.9, 18.112], [5.305, 1.915, 20.181], [1.057, 1.915, 20.181], [7.426, 3.909, 20.173], [5.305, 5.913, 20.161], [3.178, 3.908, 20.173], [1.057, 5.913, 20.161], [7.427, 7.916, 20.181], [5.305, 9.91, 20.172], [3.179, 7.916, 20.181], [1.057, 9.91, 20.173], [7.426, 11.914, 20.161], [3.178, 11.914, 20.161], [5.302, 3.923, 22.206], [1.054, 3.923, 22.206], [7.426, 5.921, 22.217], [5.3, 7.906, 22.225], [3.178, 5.921, 22.217], [1.052, 7.906, 22.225], [7.431, 9.924, 22.205], [5.307, 11.922, 22.217], [3.183, 9.924, 22.205], [1.06, 11.922, 22.218], [7.433, 1.905, 22.225], [3.185, 1.905, 22.225]]}}, {"contact_face": "(110)", "contact_strains_percent": [3.5, 3.4], "area_angstrom2": 51.0, "formula": "Ag36As12In24P12", "electron_barrier_eV": 0.17, "hole_barrier_eV": 0.58, "interface_energy_J_per_m2": 0.7, "k_mesh": [4, 4, 1], "largest_force_eV_per_angstrom": 0.039, "relaxation_settled": true, "thickest_mixed_layer_angstrom": 0.0, "contact_atoms": 36, "contact_atoms_over_3.6_angstrom_from_the_semiconductors": 24, "structure_from_the_learned_potential": {"lattice_angstrom": [[4.248, 6.001, 0.0], [-4.248, 6.001, 0.0], [-0.113, 4.524, 38.242]], "species": ["Ag", "Ag", "Ag", "Ag", "Ag", "Ag", "Ag", "Ag", "Ag", "Ag", "Ag", "Ag", "Ag", "Ag", "In", "In", "P", "P", "As", "As", "In", "In", "In", "In", "P", "P", "As", "As", "In", "In", "In", "P", "In", "P", "As", "As", "In", "In", "In", "P", "In", "P", "As", "As", "In", "In", "In", "P", "In", "P", "In", "In", "As", "As", "P", "P", "In", "In", "As", "As", "In", "In", "Ag", "Ag", "Ag", "Ag", "Ag", "Ag", "Ag", "Ag", "Ag", "Ag", "Ag", "Ag", "Ag", "Ag", "Ag", "Ag", "Ag", "Ag", "Ag", "Ag", "Ag", "Ag"], "cartesian_positions_angstrom": [[1.27, 4.866, -16.943], [-2.977, 4.865, -16.943], [1.24, 7.839, -16.874], [1.242, 1.837, -16.874], [-0.877, 3.353, -15.56], [-0.879, 9.354, -15.559], [3.362, 6.35, -15.44], [-0.885, 6.347, -15.436], [-3.067, 4.869, -14.124], [1.186, 4.867, -14.124], [1.263, 7.89, -14.068], [1.262, 1.888, -14.068], [-0.891, 3.481, -12.757], [-0.889, 9.479, -12.755], [-0.005, 6.002, -11.811], [4.242, 6.002, -11.81], [2.162, 7.512, -11.668], [-2.086, 7.51, -11.668], [0.006, 10.51, -9.589], [0.006, 4.51, -9.589], [-2.132, 8.961, -9.523], [2.117, 8.962, -9.522], [0.007, 0.05, -7.438], [0.007, 6.05, -7.437], [-2.116, 7.496, -7.422], [2.131, 7.496, -7.422], [0.0, 10.502, -5.309], [0.0, 4.501, -5.309], [-2.124, 8.954, -5.309], [2.124, 8.954, -5.309], [0.0, 0.047, -3.186], [-2.124, 7.501, -3.186], [0.0, 6.048, -3.186], [2.124, 7.501, -3.186], [0.0, 10.502, -1.062], [0.0, 4.501, -1.062], [-2.124, 8.954, -1.062], [2.124, 8.954, -1.062], [0.0, 0.047, 1.062], [-2.124, 7.501, 1.062], [0.0, 6.048, 1.062], [2.124, 7.501, 1.062], [0.0, 10.502, 3.186], [0.0, 4.501, 3.186], [-2.124, 8.954, 3.186], [2.124, 8.954, 3.186], [0.0, 0.047, 5.309], [-2.124, 7.501, 5.309], [0.0, 6.048, 5.309], [2.124, 7.501, 5.309], [2.119, 8.963, 7.418], [-2.129, 8.963, 7.418], [-0.004, 10.508, 7.447], [-0.004, 4.507, 7.447], [2.1, 7.513, 9.548], [-2.148, 7.513, 9.548], [-0.036, 0.064, 9.568], [-0.035, 6.065, 9.568], [-0.025, 10.502, 11.737], [-0.025, 4.501, 11.737], [2.074, 8.882, 11.756], [-2.174, 8.882, 11.756], [-3.106, 6.51, 12.929], [1.142, 6.51, 12.929], [3.287, 4.926, 14.217], [-0.961, 4.926, 14.217], [-1.049, 1.936, 14.218], [-1.049, 7.936, 14.218], [1.126, 3.399, 15.574], [1.126, 9.4, 15.574], [-3.106, 6.4, 15.713], [1.142, 6.4, 15.713], [-0.968, 1.901, 17.044], [-0.994, 4.878, 17.035], [-0.968, 7.902, 17.044], [3.254, 4.878, 17.036], [1.143, 9.393, 18.454], [-3.105, 6.384, 18.527], [1.143, 3.392, 18.454], [1.143, 6.384, 18.528], [3.266, 4.884, 19.908], [-0.98, 1.887, 19.871], [-0.981, 4.884, 19.906], [-0.979, 7.887, 19.87]]}, "structure_relaxed_in_r2scan": {"lattice_angstrom": [[4.248, 6.001, 0.0], [-4.248, 6.001, 0.0], [-0.105, 4.517, 38.215]], "species": ["Ag", "Ag", "Ag", "Ag", "Ag", "Ag", "Ag", "Ag", "Ag", "Ag", "Ag", "Ag", "Ag", "Ag", "In", "In", "P", "P", "As", "As", "In", "In", "In", "In", "P", "P", "As", "As", "In", "In", "In", "P", "In", "P", "As", "As", "In", "In", "In", "P", "In", "P", "As", "As", "In", "In", "In", "P", "In", "P", "In", "In", "As", "As", "P", "P", "In", "In", "As", "As", "In", "In", "Ag", "Ag", "Ag", "Ag", "Ag", "Ag", "Ag", "Ag", "Ag", "Ag", "Ag", "Ag", "Ag", "Ag", "Ag", "Ag", "Ag", "Ag", "Ag", "Ag", "Ag", "Ag"], "cartesian_positions_angstrom": [[1.269, 4.867, -16.976], [-2.979, 4.867, -16.976], [1.223, 7.841, -16.876], [1.223, 1.84, -16.876], [-0.901, 3.356, -15.606], [-0.902, 9.357, -15.606], [3.347, 6.368, -15.477], [-0.9, 6.367, -15.476], [-3.091, 4.879, -14.173], [1.158, 4.878, -14.173], [1.258, 7.896, -14.083], [1.258, 1.895, -14.083], [-0.913, 3.5, -12.814], [-0.912, 9.501, -12.814], [0.016, 5.973, -11.822], [4.263, 5.973, -11.822], [2.188, 7.523, -11.68], [-2.06, 7.522, -11.68], [0.014, 10.509, -9.561], [0.014, 4.508, -9.562], [-2.124, 8.95, -9.525], [2.124, 8.95, -9.525], [0.016, 0.045, -7.435], [0.016, 6.046, -7.435], [-2.11, 7.493, -7.415], [2.138, 7.493, -7.415], [0.0, 10.502, -5.309], [0.0, 4.501, -5.309], [-2.124, 8.954, -5.309], [2.124, 8.954, -5.309], [0.0, 0.047, -3.186], [-2.124, 7.501, -3.186], [0.0, 6.048, -3.186], [2.124, 7.501, -3.186], [0.0, 10.502, -1.062], [0.0, 4.501, -1.062], [-2.124, 8.954, -1.062], [2.124, 8.954, -1.062], [0.0, 0.047, 1.062], [-2.124, 7.501, 1.062], [0.0, 6.048, 1.062], [2.124, 7.501, 1.062], [0.0, 10.502, 3.186], [0.0, 4.501, 3.186], [-2.124, 8.954, 3.186], [2.124, 8.954, 3.186], [0.0, 0.047, 5.309], [-2.124, 7.501, 5.309], [0.0, 6.048, 5.309], [2.124, 7.501, 5.309], [2.123, 8.965, 7.419], [-2.124, 8.965, 7.419], [-0.002, 10.51, 7.442], [-0.002, 4.509, 7.442], [2.101, 7.51, 9.517], [-2.147, 7.51, 9.517], [-0.036, 0.055, 9.575], [-0.036, 6.056, 9.575], [-0.018, 10.509, 11.753], [-0.018, 4.508, 11.752], [2.071, 8.85, 11.755], [-2.177, 8.85, 11.755], [-3.1, 6.512, 12.966], [1.148, 6.512, 12.966], [3.276, 4.934, 14.239], [-0.972, 4.934, 14.239], [-1.062, 1.939, 14.239], [-1.062, 7.94, 14.239], [1.113, 3.409, 15.586], [1.113, 9.41, 15.586], [-3.099, 6.403, 15.747], [1.149, 6.403, 15.747], [-0.959, 1.902, 17.05], [-1.005, 4.88, 17.04], [-0.959, 7.902, 17.05], [3.243, 4.88, 17.04], [1.137, 9.387, 18.456], [-3.1, 6.38, 18.535], [1.137, 3.386, 18.456], [1.148, 6.38, 18.535], [3.273, 4.876, 19.859], [-0.99, 1.883, 19.827], [-0.975, 4.876, 19.859], [-0.99, 7.884, 19.826]]}}, {"contact_face": "(100)", "contact_strains_percent": [3.4, -2.5], "area_angstrom2": 51.0, "formula": "Ag42As14In27P12", "electron_barrier_eV": 0.16, "hole_barrier_eV": 0.59, "interface_energy_J_per_m2": 0.76, "k_mesh": [4, 4, 1], "largest_force_eV_per_angstrom": 0.049, "relaxation_settled": true, "thickest_mixed_layer_angstrom": 0.0, "contact_atoms": 42, "contact_atoms_over_3.6_angstrom_from_the_semiconductors": 26, "structure_from_the_learned_potential": {"lattice_angstrom": [[0.0, 6.001, 0.0], [-8.496, 0.0, 0.0], [-1.884, 0.048, 42.762]], "species": ["Ag", "Ag", "Ag", "Ag", "Ag", "Ag", "Ag", "Ag", "Ag", "Ag", "Ag", "Ag", "Ag", "As", "In", "As", "In", "In", "In", "P", "P", "As", "As", "In", "In", "In", "In", "P", "P", "As", "As", "In", "In", "In", "P", "In", "P", "As", "As", "In", "In", "In", "P", "In", "P", "As", "As", "In", "In", "In", "P", "In", "P", "In", "In", "As", "As", "In", "P", "P", "In", "In", "In", "As", "As", "In", "Ag", "Ag", "Ag", "Ag", "Ag", "Ag", "Ag", "Ag", "Ag", "Ag", "Ag", "Ag", "Ag", "Ag", "Ag", "Ag", "Ag", "Ag", "Ag", "Ag", "Ag", "Ag", "Ag", "Ag", "Ag", "Ag", "Ag", "Ag", "Ag"], "cartesian_positions_angstrom": [[-8.084, 0.43, -18.407], [-5.258, 0.429, -18.398], [-8.089, 3.413, -18.383], [-2.433, 0.462, -18.373], [-2.436, 3.464, -18.371], [-5.255, 3.447, -18.353], [-0.978, 4.947, -16.404], [-6.659, 1.821, -16.4], [-3.881, 5.036, -16.365], [-1.008, 1.948, -16.307], [-6.68, 4.903, -16.235], [-3.847, 2.008, -16.208], [-2.32, 0.331, -14.372], [-8.426, 4.598, -13.955], [-6.373, 2.775, -13.888], [-4.29, 4.496, -13.836], [-2.082, 3.025, -13.787], [0.02, 0.051, -11.715], [-4.251, 0.063, -11.673], [-2.103, 1.506, -11.662], [-6.366, 1.512, -11.66], [0.012, 4.503, -9.583], [-4.237, 4.5, -9.56], [-6.363, 2.961, -9.536], [-2.111, 2.962, -9.516], [0.006, 0.043, -7.436], [-4.247, 0.049, -7.428], [-6.369, 1.496, -7.431], [-2.118, 1.49, -7.422], [-4.248, 4.501, -5.309], [-8.496, 4.501, -5.309], [-6.372, 2.953, -5.309], [-2.124, 2.953, -5.309], [-4.248, 0.047, -3.186], [-6.372, 1.5, -3.186], [-8.496, 0.047, -3.186], [-2.124, 1.5, -3.186], [-4.248, 4.501, -1.062], [-8.496, 4.501, -1.062], [-6.372, 2.953, -1.062], [-2.124, 2.953, -1.062], [-4.248, 0.047, 1.062], [-6.372, 1.5, 1.062], [-8.496, 0.047, 1.062], [-2.124, 1.5, 1.062], [-4.248, 4.501, 3.186], [-8.496, 4.501, 3.186], [-6.372, 2.953, 3.186], [-2.124, 2.953, 3.186], [-4.248, 0.047, 5.309], [-6.372, 1.5, 5.309], [-8.496, 0.047, 5.309], [-2.124, 1.5, 5.309], [-2.138, 2.968, 7.413], [-6.368, 2.968, 7.413], [-0.004, 4.504, 7.443], [-4.252, 4.519, 7.462], [-0.013, 0.088, 9.545], [-6.363, 1.491, 9.521], [-2.153, 1.496, 9.523], [-4.256, 0.032, 9.623], [-6.424, 2.939, 11.616], [-2.1, 2.953, 11.614], [-0.008, 4.573, 11.683], [-4.265, 4.542, 11.832], [-0.068, 1.943, 13.887], [-5.714, 5.013, 14.088], [-2.895, 5.032, 14.098], [-2.888, 1.952, 14.15], [-5.751, 1.937, 14.162], [-0.056, 5.073, 14.181], [-4.313, 3.479, 16.169], [-7.149, 3.509, 16.168], [-1.479, 3.513, 16.167], [-4.314, 0.494, 16.185], [-1.488, 0.48, 16.195], [-7.141, 0.478, 16.199], [-5.723, 4.986, 18.237], [-2.904, 4.986, 18.238], [-0.066, 4.988, 18.244], [-5.734, 1.994, 18.228], [-2.892, 1.994, 18.228], [-0.066, 1.994, 18.222], [-4.313, 3.486, 20.283], [-1.482, 3.486, 20.282], [-7.143, 3.487, 20.279], [-4.313, 0.494, 20.279], [-1.481, 0.49, 20.281], [-7.144, 0.492, 20.28], [-2.903, 1.99, 22.329], [-0.059, 1.991, 22.328], [-5.728, 1.996, 22.337], [-2.897, 4.989, 22.328], [-0.063, 4.976, 22.32], [-5.727, 4.992, 22.324]]}, "structure_relaxed_in_r2scan": {"lattice_angstrom": [[0.0, 6.001, 0.0], [-8.496, 0.0, 0.0], [-1.88, 0.033, 42.762]], "species": ["Ag", "Ag", "Ag", "Ag", "Ag", "Ag", "Ag", "Ag", "Ag", "Ag", "Ag", "Ag", "Ag", "As", "In", "As", "In", "In", "In", "P", "P", "As", "As", "In", "In", "In", "In", "P", "P", "As", "As", "In", "In", "In", "P", "In", "P", "As", "As", "In", "In", "In", "P", "In", "P", "As", "As", "In", "In", "In", "P", "In", "P", "In", "In", "As", "As", "In", "P", "P", "In", "In", "In", "As", "As", "In", "Ag", "Ag", "Ag", "Ag", "Ag", "Ag", "Ag", "Ag", "Ag", "Ag", "Ag", "Ag", "Ag", "Ag", "Ag", "Ag", "Ag", "Ag", "Ag", "Ag", "Ag", "Ag", "Ag", "Ag", "Ag", "Ag", "Ag", "Ag", "Ag"], "cartesian_positions_angstrom": [[-8.102, 0.429, -18.412], [-5.261, 0.427, -18.408], [-8.102, 3.426, -18.393], [-2.442, 0.455, -18.382], [-2.448, 3.483, -18.389], [-5.259, 3.459, -18.375], [-0.997, 4.941, -16.412], [-6.669, 1.844, -16.438], [-3.898, 5.016, -16.385], [-1.024, 1.962, -16.349], [-6.693, 4.933, -16.296], [-3.859, 2.011, -16.275], [-2.373, 0.388, -14.455], [-8.416, 4.598, -13.952], [-6.362, 2.806, -13.909], [-4.249, 4.489, -13.816], [-2.051, 3.017, -13.754], [0.035, 0.035, -11.717], [-4.249, 0.051, -11.672], [-2.093, 1.483, -11.634], [-6.357, 1.505, -11.673], [0.015, 4.497, -9.576], [-4.235, 4.493, -9.552], [-6.361, 2.956, -9.551], [-2.108, 2.959, -9.52], [0.01, 0.039, -7.442], [-4.246, 0.046, -7.432], [-6.367, 1.497, -7.431], [-2.116, 1.488, -7.416], [-4.248, 4.501, -5.309], [-8.496, 4.501, -5.309], [-6.372, 2.953, -5.309], [-2.124, 2.953, -5.309], [-4.248, 0.047, -3.186], [-6.372, 1.5, -3.186], [-8.496, 0.047, -3.186], [-2.124, 1.5, -3.186], [-4.248, 4.501, -1.062], [-8.496, 4.501, -1.062], [-6.372, 2.953, -1.062], [-2.124, 2.953, -1.062], [-4.248, 0.047, 1.062], [-6.372, 1.5, 1.062], [-8.496, 0.047, 1.062], [-2.124, 1.5, 1.062], [-4.248, 4.501, 3.186], [-8.496, 4.501, 3.186], [-6.372, 2.953, 3.186], [-2.124, 2.953, 3.186], [-4.248, 0.047, 5.309], [-6.372, 1.5, 5.309], [-8.496, 0.047, 5.309], [-2.124, 1.5, 5.309], [-2.144, 2.976, 7.414], [-6.359, 2.975, 7.416], [-0.003, 4.504, 7.444], [-4.252, 4.53, 7.46], [-0.008, 0.113, 9.537], [-6.355, 1.502, 9.513], [-2.154, 1.504, 9.51], [-4.253, 0.028, 9.647], [-6.467, 2.944, 11.627], [-2.058, 2.945, 11.625], [-0.012, 4.64, 11.691], [-4.263, 4.49, 11.832], [-0.068, 1.893, 13.826], [-5.721, 5.025, 14.098], [-2.895, 5.039, 14.112], [-2.888, 1.955, 14.157], [-5.747, 1.939, 14.168], [-0.058, 5.044, 14.23], [-4.314, 3.482, 16.162], [-7.146, 3.494, 16.171], [-1.48, 3.499, 16.171], [-4.312, 0.492, 16.179], [-1.488, 0.478, 16.206], [-7.136, 0.473, 16.211], [-5.717, 4.978, 18.222], [-2.913, 4.984, 18.225], [-0.066, 4.983, 18.269], [-5.732, 1.99, 18.242], [-2.894, 1.993, 18.239], [-0.064, 1.995, 18.221], [-4.314, 3.471, 20.278], [-1.488, 3.48, 20.273], [-7.14, 3.482, 20.27], [-4.315, 0.505, 20.269], [-1.485, 0.485, 20.269], [-7.143, 0.49, 20.269], [-2.897, 1.982, 22.326], [-0.067, 1.981, 22.299], [-5.738, 1.992, 22.343], [-2.897, 4.986, 22.304], [-0.069, 4.965, 22.323], [-5.729, 4.993, 22.296]]}}, {"contact_face": "(111)", "contact_strains_percent": [0.8, -5.5], "area_angstrom2": 76.5, "formula": "Ag66As21In39P18", "electron_barrier_eV": 0.04, "hole_barrier_eV": 0.71, "interface_energy_J_per_m2": 0.65, "k_mesh": [4, 4, 1], "largest_force_eV_per_angstrom": 0.039, "relaxation_settled": true, "thickest_mixed_layer_angstrom": 0.0, "contact_atoms": 66, "contact_atoms_over_3.6_angstrom_from_the_semiconductors": 44, "structure_from_the_learned_potential": {"lattice_angstrom": [[4.248, 6.001, 0.0], [-8.496, 6.001, 0.0], [-0.415, 4.83, 42.403]], "species": ["Ag", "Ag", "Ag", "Ag", "Ag", "Ag", "Ag", "Ag", "Ag", "Ag", "Ag", "Ag", "Ag", "Ag", "Ag", "Ag", "Ag", "Ag", "Ag", "Ag", "Ag", "Ag", "As", "As", "As", "In", "In", "In", "In", "In", "In", "P", "P", "P", "As", "As", "As", "In", "In", "In", "In", "In", "P", "In", "P", "P", "As", "As", "As", "In", "In", "In", "In", "P", "In", "P", "In", "P", "As", "As", "As", "In", "In", "In", "In", "P", "In", "P", "In", "P", "As", "As", "As", "In", "In", "In", "In", "P", "In", "P", "In", "P", "In", "In", "In", "As", "As", "As", "P", "P", "P", "In", "In", "In", "In", "In", "In", "As", "As", "As", "Ag", "Ag", "Ag", "Ag", "Ag", "Ag", "Ag", "Ag", "Ag", "Ag", "Ag", "Ag", "Ag", "Ag", "Ag", "Ag", "Ag", "Ag", "Ag", "Ag", "Ag", "Ag", "Ag", "Ag", "Ag", "Ag", "Ag", "Ag", "Ag", "Ag", "Ag", "Ag", "Ag", "Ag", "Ag", "Ag", "Ag", "Ag", "Ag", "Ag", "Ag", "Ag", "Ag", "Ag"], "cartesian_positions_angstrom": [[2.229, 3.387, -18.678], [-5.486, 3.926, -18.667], [-3.962, 11.026, -18.678], [-0.48, 4.466, -18.652], [-3.585, 8.282, -18.65], [-2.804, 2.844, -18.64], [-3.182, 5.581, -18.621], [-0.098, 1.722, -18.604], [1.816, 6.108, -18.588], [-5.921, 6.634, -18.552], [-0.857, 7.19, -18.556], [-2.867, 9.842, -16.37], [0.634, 3.206, -16.31], [-2.078, 4.383, -16.274], [2.957, 4.931, -16.27], [-5.201, 8.15, -16.245], [-4.764, 5.467, -16.211], [-1.725, 1.629, -16.195], [-0.147, 8.696, -16.175], [-2.475, 7.127, -16.102], [0.232, 5.974, -16.083], [-7.487, 6.542, -15.722], [-4.2, 10.584, -13.921], [-0.018, 4.571, -13.874], [-4.266, 4.545, -13.84], [-6.381, 8.939, -13.794], [-2.1, 8.861, -13.785], [-2.14, 2.941, -13.724], [0.038, 0.066, -11.715], [0.011, 6.054, -11.683], [-4.25, 6.055, -11.67], [-6.347, 7.528, -11.665], [2.144, 7.482, -11.65], [-2.12, 7.482, -11.65], [-4.231, 10.518, -9.586], [0.011, 4.505, -9.562], [-4.239, 4.497, -9.557], [-2.118, 8.962, -9.536], [-6.356, 8.974, -9.533], [-2.112, 2.958, -9.531], [0.007, 0.05, -7.435], [-4.244, 6.053, -7.425], [-6.364, 7.501, -7.436], [0.002, 6.054, -7.426], [-2.121, 7.499, -7.434], [2.129, 7.494, -7.432], [-4.248, 4.501, -5.309], [-4.248, 10.502, -5.309], [0.0, 4.501, -5.309], [-2.124, 8.954, -5.309], [-6.372, 8.954, -5.309], [-2.124, 2.953, -5.309], [-4.248, 6.048, -3.186], [-2.124, 7.501, -3.186], [0.0, 0.047, -3.186], [-6.372, 7.501, -3.186], [0.0, 6.048, -3.186], [-2.124, 1.5, -3.186], [-4.248, 4.501, -1.062], [-4.248, 10.502, -1.062], [0.0, 4.501, -1.062], [-2.124, 8.954, -1.062], [-6.372, 8.954, -1.062], [-2.124, 2.953, -1.062], [-4.248, 6.048, 1.062], [-2.124, 7.501, 1.062], [0.0, 0.047, 1.062], [-6.372, 7.501, 1.062], [0.0, 6.048, 1.062], [-2.124, 1.5, 1.062], [-4.248, 4.501, 3.186], [-4.248, 10.502, 3.186], [0.0, 4.501, 3.186], [-2.124, 8.954, 3.186], [-6.372, 8.954, 3.186], [-2.124, 2.953, 3.186], [-4.248, 6.048, 5.309], [-2.124, 7.501, 5.309], [0.0, 0.047, 5.309], [-6.372, 7.501, 5.309], [0.0, 6.048, 5.309], [-2.124, 1.5, 5.309], [-2.126, 8.964, 7.41], [-6.384, 8.964, 7.413], [-2.125, 2.965, 7.412], [-4.256, 10.497, 7.447], [-4.25, 4.502, 7.447], [-0.003, 4.512, 7.463], [-6.396, 7.486, 9.529], [-2.125, 7.491, 9.53], [-2.13, 1.516, 9.544], [-4.258, 6.067, 9.56], [-0.026, 0.054, 9.566], [0.006, 6.059, 9.598], [-2.154, 8.961, 11.595], [-6.375, 8.845, 11.672], [-2.19, 2.912, 11.682], [-4.296, 10.542, 11.737], [-4.284, 4.59, 11.747], [-0.0, 4.551, 11.79], [0.919, 6.55, 13.516], [-4.106, 5.982, 13.967], [-6.809, 7.139, 13.997], [-4.497, 8.704, 14.062], [-1.815, 7.637, 14.071], [3.642, 5.481, 14.094], [-1.388, 4.934, 14.122], [-2.184, 10.389, 14.147], [-1.07, 2.149, 14.166], [-3.722, 3.196, 14.194], [1.277, 3.852, 14.231], [-0.665, 6.438, 16.45], [-5.712, 5.892, 16.468], [-3.41, 7.508, 16.461], [2.015, 5.366, 16.483], [0.094, 0.973, 16.497], [-3.0, 4.806, 16.49], [-3.785, 10.246, 16.526], [-6.095, 8.624, 16.524], [-2.641, 2.064, 16.548], [-1.09, 9.158, 16.55], [-0.32, 3.701, 16.577], [2.717, 6.845, 18.924], [-1.93, 3.577, 18.952], [-4.623, 4.669, 18.933], [-7.32, 5.75, 18.93], [0.399, 5.214, 18.93], [-2.305, 6.301, 18.906], [-5.007, 7.388, 18.912], [0.793, 2.474, 18.94], [0.006, 7.93, 18.939], [-2.698, 9.021, 18.93], [-5.397, 10.124, 18.94], [-0.829, 2.342, 21.323], [-1.231, 5.076, 21.36], [-3.926, 6.163, 21.372], [-6.616, 7.244, 21.363], [1.099, 6.7, 21.374], [-1.606, 7.795, 21.344], [-4.302, 8.892, 21.336], [1.487, 3.98, 21.346], [-3.541, 3.436, 21.344], [-6.239, 4.528, 21.366], [3.793, 5.616, 21.367]]}, "structure_relaxed_in_r2scan": {"lattice_angstrom": [[4.248, 6.001, 0.0], [-8.496, 6.001, 0.0], [-0.37, 4.856, 42.405]], "species": ["Ag", "Ag", "Ag", "Ag", "Ag", "Ag", "Ag", "Ag", "Ag", "Ag", "Ag", "Ag", "Ag", "Ag", "Ag", "Ag", "Ag", "Ag", "Ag", "Ag", "Ag", "Ag", "As", "As", "As", "In", "In", "In", "In", "In", "In", "P", "P", "P", "As", "As", "As", "In", "In", "In", "In", "In", "P", "In", "P", "P", "As", "As", "As", "In", "In", "In", "In", "P", "In", "P", "In", "P", "As", "As", "As", "In", "In", "In", "In", "P", "In", "P", "In", "P", "As", "As", "As", "In", "In", "In", "In", "P", "In", "P", "In", "P", "In", "In", "In", "As", "As", "As", "P", "P", "P", "In", "In", "In", "In", "In", "In", "As", "As", "As", "Ag", "Ag", "Ag", "Ag", "Ag", "Ag", "Ag", "Ag", "Ag", "Ag", "Ag", "Ag", "Ag", "Ag", "Ag", "Ag", "Ag", "Ag", "Ag", "Ag", "Ag", "Ag", "Ag", "Ag", "Ag", "Ag", "Ag", "Ag", "Ag", "Ag", "Ag", "Ag", "Ag", "Ag", "Ag", "Ag", "Ag", "Ag", "Ag", "Ag", "Ag", "Ag", "Ag", "Ag"], "cartesian_positions_angstrom": [[2.222, 3.395, -18.682], [-5.484, 3.936, -18.668], [-3.972, 11.031, -18.673], [-0.484, 4.476, -18.652], [-3.597, 8.29, -18.662], [-2.816, 2.846, -18.651], [-3.194, 5.584, -18.615], [-0.106, 1.73, -18.629], [1.809, 6.113, -18.596], [-5.925, 6.639, -18.559], [-0.863, 7.193, -18.566], [-2.854, 9.858, -16.384], [0.638, 3.207, -16.324], [-2.076, 4.389, -16.3], [2.966, 4.948, -16.28], [-5.202, 8.161, -16.262], [-4.761, 5.478, -16.203], [-1.729, 1.64, -16.218], [-0.143, 8.698, -16.176], [-2.47, 7.133, -16.125], [0.227, 5.979, -16.071], [-7.482, 6.555, -15.695], [-4.208, 10.551, -13.913], [-0.009, 4.555, -13.849], [-4.259, 4.537, -13.823], [-6.393, 8.883, -13.802], [-2.089, 8.832, -13.805], [-2.136, 2.932, -13.732], [0.035, 0.05, -11.732], [0.014, 6.057, -11.693], [-4.241, 6.06, -11.68], [-6.352, 7.513, -11.635], [2.146, 7.478, -11.64], [-2.116, 7.486, -11.632], [-4.236, 10.519, -9.581], [0.008, 4.508, -9.563], [-4.238, 4.501, -9.56], [-2.12, 8.967, -9.539], [-6.36, 8.973, -9.532], [-2.112, 2.959, -9.541], [0.008, 0.045, -7.441], [-4.241, 6.047, -7.435], [-6.364, 7.503, -7.426], [0.004, 6.049, -7.435], [-2.12, 7.503, -7.427], [2.131, 7.5, -7.427], [-4.248, 4.501, -5.309], [-4.248, 10.502, -5.309], [0.0, 4.501, -5.309], [-2.124, 8.954, -5.309], [-6.372, 8.954, -5.309], [-2.124, 2.953, -5.309], [-4.248, 6.048, -3.186], [-2.124, 7.501, -3.186], [0.0, 0.047, -3.186], [-6.372, 7.501, -3.186], [0.0, 6.048, -3.186], [-2.124, 1.5, -3.186], [-4.248, 4.501, -1.062], [-4.248, 10.502, -1.062], [0.0, 4.501, -1.062], [-2.124, 8.954, -1.062], [-6.372, 8.954, -1.062], [-2.124, 2.953, -1.062], [-4.248, 6.048, 1.062], [-2.124, 7.501, 1.062], [0.0, 0.047, 1.062], [-6.372, 7.501, 1.062], [0.0, 6.048, 1.062], [-2.124, 1.5, 1.062], [-4.248, 4.501, 3.186], [-4.248, 10.502, 3.186], [0.0, 4.501, 3.186], [-2.124, 8.954, 3.186], [-6.372, 8.954, 3.186], [-2.124, 2.953, 3.186], [-4.248, 6.048, 5.309], [-2.124, 7.501, 5.309], [0.0, 0.047, 5.309], [-6.372, 7.501, 5.309], [0.0, 6.048, 5.309], [-2.124, 1.5, 5.309], [-2.127, 8.971, 7.419], [-6.382, 8.974, 7.419], [-2.128, 2.976, 7.415], [-4.255, 10.51, 7.44], [-4.253, 4.515, 7.442], [-0.004, 4.521, 7.452], [-6.396, 7.499, 9.513], [-2.128, 7.499, 9.517], [-2.138, 1.52, 9.519], [-4.26, 6.077, 9.566], [-0.025, 0.066, 9.566], [-0.001, 6.062, 9.597], [-2.165, 8.943, 11.618], [-6.38, 8.848, 11.682], [-2.214, 2.882, 11.691], [-4.295, 10.553, 11.713], [-4.299, 4.591, 11.73], [-0.019, 4.549, 11.772], [0.921, 6.537, 13.478], [-4.11, 5.958, 13.973], [-6.815, 7.109, 13.987], [-4.509, 8.678, 14.07], [-1.827, 7.619, 14.081], [3.633, 5.459, 14.1], [-1.39, 4.923, 14.134], [-2.189, 10.36, 14.192], [-1.087, 2.131, 14.184], [-3.732, 3.167, 14.211], [1.27, 3.827, 14.245], [-0.674, 6.42, 16.453], [-5.714, 5.872, 16.475], [-3.415, 7.503, 16.47], [2.009, 5.348, 16.487], [0.089, 0.962, 16.505], [-3.01, 4.797, 16.492], [-3.804, 10.242, 16.531], [-6.095, 8.598, 16.527], [-2.647, 2.05, 16.567], [-1.087, 9.136, 16.565], [-0.332, 3.688, 16.574], [2.722, 6.836, 18.93], [-1.927, 3.572, 18.951], [-4.618, 4.66, 18.934], [-7.321, 5.754, 18.937], [0.399, 5.212, 18.933], [-2.307, 6.3, 18.913], [-5.004, 7.375, 18.911], [0.794, 2.474, 18.929], [0.006, 7.919, 18.939], [-2.697, 9.026, 18.925], [-5.394, 10.114, 18.94], [-0.807, 2.352, 21.325], [-1.215, 5.086, 21.358], [-3.908, 6.173, 21.373], [-6.598, 7.265, 21.37], [1.12, 6.716, 21.374], [-1.586, 7.811, 21.348], [-4.282, 8.898, 21.332], [1.5, 3.998, 21.347], [-3.526, 3.445, 21.343], [-6.224, 4.547, 21.367], [3.811, 5.624, 21.374]]}}], "notes_on_the_results": {"notes": ["at electron barriers under 0.10 eV the Fermi level is inside r²SCAN's own conduction band, whose electrons may hold the barrier up", "the search could add or remove atoms at the chemical potentials given, as if from a reservoir, and the interface energy includes what that gained; had the two crystals been their only source, with pure elements left over or the alloy's proportions shifted, the same cells would give 0.74 J/m², or less if those elements reacted in turn"]}, "run_times": ["structure search with the learned potential PET-MAD, 7 runs (84 to 194 atoms): 371 to 842 s each on 16 vCPUs (AMD EPYC, Intel Xeon).", "r²SCAN relaxation in our DFT code (188 atoms): 201 s on 60 vCPUs (Intel Xeon).", "r²SCAN single point in our DFT code (188 atoms): 715 s on 60 vCPUs (Intel Xeon).", "r²SCAN relaxation in our DFT code, 3 runs (84 to 144 atoms): 75 to 279 s each on 16 vCPUs (AMD EPYC).", "r²SCAN single point in our DFT code, 2 runs (84 to 95 atoms): 130 to 262 s each on 16 vCPUs (AMD EPYC, Intel Xeon).", "r²SCAN single point in our DFT code (144 atoms): 171 s on 60 vCPUs (Intel Xeon)."]}